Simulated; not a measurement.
{"formula": "MgMnInS4", "space_group": "Imma", "property": "electric field gradients and quadrupole couplings", "method": {"name": "r²SCAN", "program": "dft", "known_error": "In our tests on 74 crystals, none a known magnet or with a U, 83 quadrupole couplings lay typically 10% from the measured ones, but small ones can be far off, and in four salts with nearly degenerate d orbitals Fe's Mössbauer splittings were mostly 1.6 to 3 times too large."}, "notes": ["The gradients are for atoms at rest. Vzz is the tensor's principal value of largest size. A coupling is the size of eQVzz/h, for the isotope's tabulated quadrupole moment Q (Stone, IAEA, INDC(NDS)-0833, 2021). A site's number counts its element's sites in the structure's order.", "Spin–orbit coupling is left out, which can move the gradients at and beside In. In our tests it moved some heavy elements' by next to nothing, and Bi's in Bi₂Se₃ by over half.", "The gradients are those of the magnetic state, whose order, uneven filling of the orbitals or slight distortion can give a site a gradient or an asymmetry that the structure's symmetry forbids. Where it makes a site's atoms differ, the largest is given. An NQR line leaves out the hyperfine field of that order, which would split it.", "The remaining notes are on the crystal's structure and ground state.", "Without a U, r²SCAN can turn an insulating sulfide or selenide with moments into a metal, as r²SCAN did GaV₄S₈ in our tests, though most such metals had no gap in HSE06 either.", "r²SCAN can give a metal moments that are too large, or that the real one lacks, and can choose the wrong order."], "caution": "Some of these results are doubtful; see the notes after them.", "values": {"sites": {"Mg": {"Vzz_1e21_V_per_m2": -0.41, "asymmetry": 0.26, "isotope": "25Mg", "quadrupole_coupling_size_MHz": 1.99, "highest_NQR_line_MHz": 0.589}, "Mn": {"Vzz_1e21_V_per_m2": 1.06, "asymmetry": 0.51, "isotope": "55Mn", "quadrupole_coupling_size_MHz": 8.43, "highest_NQR_line_MHz": 2.42}, "In": {"Vzz_1e21_V_per_m2": -2.79, "asymmetry": 0.22, "Vzz_axis": "at 21° to its shortest bond (to S)", "isotope": "115In", "quadrupole_coupling_size_MHz": 52.1, "highest_NQR_line_MHz": 8.65}, "S1": {"Vzz_1e21_V_per_m2": 2.48, "asymmetry": 0.72, "isotope": "33S", "quadrupole_coupling_size_MHz": 4.15, "highest_NQR_line_MHz": 2.25}, "S2": {"Vzz_1e21_V_per_m2": 3.29, "asymmetry": 0.39, "isotope": "33S", "quadrupole_coupling_size_MHz": 5.52, "highest_NQR_line_MHz": 2.83}}}, "structure": {"cell": {"a": 7.479, "b": 7.602, "c": 10.345}, "sites": [["Mg", "4e", 0, 0.25, 0.626], ["Mn", "4c", 0.25, 0.25, 0.25], ["In", "4a", 0, 0, 0], ["S", "8h", 0, 0.026, 0.2502], ["S", "8i", 0.2386, 0.25, 0.0163]], "relaxed_in": "r²SCAN", "starting_structure": "a calculated one from the Materials Project"}, "ground_state": {"method": "r²SCAN", "program": "dft", "energy_above_hull_meV_per_atom": 52, "magnetic_order": "ferromagnetic"}, "notes_on_the_results": {"notes": ["By Löwdin's projections, In's p orbital along the axis of Vzz holds 0.54 electrons, and the two across it 0.52 each on average. These counts move charge from anions to cations, so they compare only between sites with like neighbours, and to about 0.03 electron. In our tests an imbalance of under 0.2 electron followed the gradient poorly.", "At Mg, Mn, S1 and S2, a coarser mesh of k-points may change the gradient by up to a quarter, or by 0.04 × 10²¹ V/m² where it is small."]}, "run_times": {"this_property": ["r²SCAN single point with electric field gradients, 2 runs (14 atoms, spin-polarised): 32 s (300 k-points) and 58 s (9×9×9 k-mesh) on 16 vCPUs (AMD EPYC).", "r²SCAN single point (14 atoms, 384 k-points, spin-polarised): 46 s on 16 vCPUs (AMD EPYC).", "Together these used 36 vCPU-minutes."]}}